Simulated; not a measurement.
{"formula": "La2Co2In", "space_group": "Immm", "property": "magnetic ground state among collinear orders", "method": {"name": "r²SCAN", "program": "dft", "known_error": "On metals of V to Ni other than oxides and halides in our tests, it told rightly whether a magnet has a net moment or is an antiferromagnet in 82 of 96, made strong magnets' net moments 14% too large on average, and gave moments to 13 of 22 that have no magnetic order. Its competing phases and elements may have used any of our builds. Put on one zero, their energies agreed within 0.13 meV per atom in nine of ten, but about one magnetic run in fifty ended in another state."}, "notes": ["The moments are spins alone, and a site's is that within a sphere whose radius is about 0.4 of its atom's shortest bond.", "r²SCAN puts the magnetic metals Cr, Fe and Co too low in energy beside many of their compounds, so one that has been made can seem unstable, most of all where that element is among its competing phases.", "Plain r²SCAN's moments in the antiferromagnetic metals that we tested were about right where the measured ones are large, but 1 to 2 μB too high where those are about 2 μB or less. Plain r²SCAN also gives moments, small or large, to many metals that have no magnetic order."], "caution": "Some of these results are doubtful; see the notes after them.", "values": {"magnetic_order": "antiferromagnetic", "kind_of_order_is_decided_in_this_method": false, "net_moment_μB_per_formula_unit": 0.0, "site_moments_μB": {"Co": [1.49, -1.49]}, "list_of_orders": [{"order": "parallel spins", "energy_meV_per_magnetic_atom": 0}, {"order": "the ground state's order (spins opposed in none of the Co–Co pairs at 2.23 Å, all at 3.58 Å, all at 4.35 Å and half at 5.10 Å)", "energy_meV_per_magnetic_atom": 5.7}, {"order": "spins opposed in none of the Co–Co pairs at 2.23 Å, none at 3.58 Å, none at 4.35 Å and all at 5.10 Å", "energy_meV_per_magnetic_atom": 11.2}, {"order": "spins opposed in none of the Co–Co pairs at 2.23 Å, none at 3.58 Å, half at 4.35 Å and 1/4 at 5.10 Å", "energy_meV_per_magnetic_atom": 15.2}, {"order": "spins opposed in all of the Co–Co pairs at 2.23 Å, none at 3.58 Å, none at 4.35 Å and half at 5.10 Å (0.9 μB on Co)", "energy_meV_per_magnetic_atom": 158}]}, "structure": {"cell": {"a": 4.276, "b": 5.771, "c": 9.371}, "sites": [["La", "4i", 0, 0, 0.3023], ["Co", "4g", 0, 0.3091, 0], ["In", "2b", 0, 0.5, 0.5]], "relaxed_in": "r²SCAN", "starting_structure": "a guess, made by putting other elements into a known structure and scaling its cell"}, "ground_state": {"method": "r²SCAN", "program": "dft", "energy_above_hull_meV_per_atom": 153}, "notes_on_the_results": {"notes": ["By their coarse meshes of k-points, the list's energies can be several meV off.", "Another structure of this formula, one from Alexandria in space group Cmmm, lies 91 meV per atom below the crystal.", "The magnetic order is undecided, since the lowest states are too close to rank with confidence. One of them has a net moment of 2.0 μB per formula unit, and the values are for another. Spins are parallel out to 2.20 Å, and opposed in all of the Co–Co pairs at 3.57 Å and in all at 4.28 Å. The spins form (110) layers 1.3 to 2.1 Å apart, two up and two down.", "This is the lowest state found from 17 collinear starts. The list's distances and energies, per Co, are from rougher runs with fewer k-points, on the structure relaxed from parallel spins. With the two compared states relaxed and with the full k-points, this state lies 0.8 meV per Co below parallel spins. The list leaves out further states, from +21 up.", "In its magnetic order, a distortion strains the crystal by up to 1.1% and shifts atoms by up to 0.04 Å, which is averaged out in the structure that is given."]}}